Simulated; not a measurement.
{"material": "amorphous Nb₇₄Zr₂₁La₅ oxide", "family": "optical oxide films and glasses", "design": {"base": "Nb", "second": "Zr", "second_percent": 21, "third": "La", "third_percent": 5, "fourth": null, "fourth_percent": 0}, "nominal_atomic_percent": {"La": 1.49, "Nb": 22.12, "O": 70.1, "Zr": 6.28}, "method": "One cell of this glass, which learned potentials quenched from the melt and DFT then relaxed. One cell's values scatter about the glass's. Springs kept the hot anions from pairing. So fast a quench leaves more disorder than a real glass has, and the composition may really crystallise or unmix. VASP then calculated the cells in r²SCAN+rVV10 at one k-point, without spin. A cell counts as relaxed if no force is over 0.15 eV/Å. A learned potential proposes how the ions follow a strain or a field, and directions in which it slides are pinned. That can leave one cell's modulus a fifth too high. The moduli are Voigt's averages, an upper bound. Neighbours are counted within 1.32 times the cation's usual distance to its three nearest anions, and their means are over the cations. The mean bond length averages each kind of bond's median. The formation energy is from the elements' crystals and molecules, whose runs had their own cutoff and k-meshes, with no correction. The electrons' responses are plain r²SCAN's. The spectrum is of independent electrons on a finer mesh, with the empty bands raised by HSE06's shift. Tauc's line is fitted where α is 30,000 to 200,000 per cm, and no gap is given where it ends well below the cells' lowest transitions. The index is at 633 nm, from ε∞ in a finite field, with that spectrum's dispersion.", "check_against_measurements": {"summary": "Against measurements on dense films and bulk glasses of oxides and oxynitrides, this method's mean error, and its root-mean-square error in a change, were: density 1% low and 5% (45 cases); Young's modulus 18% low and 21% (29 cases); index 1% high and 3% (34 cases); dielectric constant κ 3% low and 37% (76 cases); Tauc gap 13% low and 23% (31 cases, and 1 with no value). Over amorphous materials of all sorts, they were 1% high and 2% for 50 bond lengths, and 1% high and 13% for 53 coordination numbers. No formation energy or thermal conductivity was compared.", "properties": {"density": {"bar": "met", "least_change_taken_as_resolved": "12%"}, "Young's modulus": {"bar": "missed, with an error in a change of 21% (23% among films), against a bar of 11% and 64% for predicting no change", "least_change_taken_as_resolved": "26%"}, "refractive index": {"bar": "missed, with an error in a change of 4.1% among films, against a bar of 3.5% and 19% for predicting no change", "least_change_taken_as_resolved": "7%"}, "dielectric constant κ": {"bar": "missed, with an error in a change of 37% (45% among films), against a bar of 15% and 90% for predicting no change", "least_change_taken_as_resolved": "57%"}, "Tauc gap": {"bar": "missed, with an error in a change of 23%, against a bar of 9% and 39% for predicting no change", "least_change_taken_as_resolved": "26%"}, "mean bond length": {"bar": "missed, with an error in a change of 2.7% among films, against a bar of 2% and 22% for predicting no change", "least_change_taken_as_resolved": "4%"}, "mean coordination number": {"bar": "missed, with an error in a change of 13% (15% among films), against a bar of 10% and 69% for predicting no change", "least_change_taken_as_resolved": "17%"}}}, "atoms_in_the_cell": {"La": 1, "Nb": 23, "O": 71, "Zr": 6}, "density_g_per_cm3": 4.597, "youngs_modulus_gpa": 73.198, "mean_coordination": 5.833, "mean_bond_length_angstrom": 2.017, "formation_energy_ev_per_atom": -3.02, "static_dielectric_constant": 21.788, "refractive_index": 2.162, "tauc_gap_ev": 4.186, "bulk_modulus_gpa": 60.074, "shear_modulus_gpa": 28.22, "electronic_dielectric_constant": 4.447, "hse06_gap_between_levels_at_gamma_ev": 4.199, "failures": [], "structure_from_the_learned_potential": {"cubic_cell_side_angstrom": 11.36, "positions_angstrom": {"La": [[4.097, 2.047, 5.239]], "Nb": [[6.201, 9.892, 6.94], [6.095, 4.298, 0.132], [4.32, 1.104, 1.779], [4.954, 1.91, 8.846], [3.329, 9.956, 5.592], [1.37, 7.624, 9.415], [8.109, 1.483, 10.67], [10.101, 5.38, 3.065], [10.44, 4.906, 7.933], [10.317, 7.906, 5.433], [7.062, 4.305, 4.945], [7.996, 10.024, 0.934], [9.433, 9.647, 8.948], [10.859, 1.67, 9.128], [6.377, 10.781, 3.799], [5.31, 6.81, 6.38], [2.85, 3.589, 0.027], [4.408, 8.96, 1.156], [0.03, 11.256, 6.181], [8.158, 6.943, 7.645], [2.428, 11.097, 10.324], [5.04, 5.715, 2.875], [0.124, 8.864, 0.723]], "O": [[4.921, 3.43, 10.066], [4.181, 4.67, 0.911], [7.11, 11.291, 5.476], [10.886, 3.562, 9.215], [5.518, 1.113, 3.529], [5.722, 6.508, 4.468], [7.672, 3.277, 11.057], [6.594, 8.964, 0.311], [4.237, 8.263, 10.809], [9.842, 3.713, 6.648], [10.466, 9.825, 5.306], [5.435, 9.539, 4.72], [6.099, 6.714, 8.209], [8.44, 4.685, 3.794], [3.041, 8.364, 4.634], [4.002, 5.539, 6.547], [5.507, 2.159, 1.039], [1.673, 10.243, 6.517], [0.682, 5.811, 3.08], [9.589, 9.081, 0.941], [3.221, 11.259, 4.368], [5.243, 10.519, 2.102], [0.872, 4.509, 6.98], [2.83, 8.481, 1.888], [1.069, 0.965, 9.917], [1.145, 7.381, 11.256], [3.716, 0.485, 9.15], [3.046, 1.738, 0.161], [8.838, 1.704, 8.704], [9.816, 1.161, 5.897], [3.248, 2.344, 2.774], [8.537, 10.587, 10.345], [0.473, 1.671, 7.388], [5.776, 9.473, 8.692], [9.656, 6.299, 6.449], [6.045, 1.89, 7.371], [9.776, 5.44, 1.39], [2.235, 4.161, 9.759], [7.844, 10.648, 7.693], [10.019, 1.458, 10.861], [6.301, 5.926, 10.762], [2.749, 6.618, 8.777], [5.329, 4.0, 4.246], [7.079, 8.196, 6.403], [2.036, 9.495, 9.381], [2.086, 3.313, 5.034], [6.45, 4.821, 1.943], [0.745, 0.963, 4.907], [3.633, 2.918, 7.639], [7.822, 9.982, 2.838], [4.625, 11.025, 6.658], [10.807, 8.86, 9.944], [7.477, 2.644, 5.443], [8.798, 5.501, 8.722], [8.047, 8.083, 9.256], [9.538, 8.467, 7.347], [3.144, 5.658, 3.237], [1.439, 3.82, 1.156], [11.1, 3.653, 3.758], [3.627, 10.794, 0.454], [0.343, 8.531, 2.522], [5.183, 7.349, 2.013], [6.4, 1.12, 9.851], [4.482, 8.409, 6.746], [7.798, 0.562, 0.969], [7.096, 5.493, 6.416], [0.089, 6.583, 8.551], [0.672, 7.469, 5.277], [10.542, 11.02, 8.179], [9.648, 7.166, 3.856], [0.984, 10.397, 0.408]], "Zr": [[8.082, 1.219, 6.83], [1.833, 7.462, 3.404], [6.019, 7.875, 9.909], [1.768, 3.992, 3.171], [2.659, 4.659, 7.833], [0.107, 2.849, 5.67]]}}, "structure_relaxed_by_dft": {"cubic_cell_side_angstrom": 11.266, "positions_angstrom": {"La": [[3.794, 1.87, 5.109]], "Nb": [[6.043, 10.106, 7.069], [6.117, 4.242, 0.018], [4.263, 1.014, 1.771], [4.9, 1.753, 8.744], [3.268, 9.682, 5.411], [1.385, 7.612, 9.324], [8.055, 1.38, 10.671], [9.925, 5.257, 3.137], [10.306, 5.038, 7.842], [10.228, 7.914, 5.331], [6.825, 4.343, 4.976], [7.889, 9.887, 0.983], [9.334, 9.578, 8.859], [10.755, 2.034, 9.242], [6.335, 10.599, 3.797], [5.191, 7.114, 6.022], [2.894, 3.54, 11.16], [4.422, 8.863, 1.146], [0.118, 11.158, 6.249], [7.987, 6.991, 7.482], [2.273, 11.053, 10.351], [5.0, 5.547, 2.679], [0.1, 8.74, 0.752]], "O": [[4.901, 3.33, 9.965], [4.2, 4.637, 0.823], [7.146, 11.247, 5.362], [10.767, 3.881, 9.356], [5.339, 0.983, 3.542], [5.75, 6.365, 4.247], [7.674, 3.241, 10.912], [6.541, 8.807, 0.283], [4.12, 8.206, 10.699], [9.753, 3.625, 6.74], [10.448, 9.811, 5.221], [5.37, 9.27, 4.55], [5.931, 6.856, 8.019], [8.321, 4.411, 3.918], [3.318, 7.794, 4.806], [4.112, 5.684, 6.449], [5.414, 2.131, 1.081], [1.639, 9.957, 6.372], [0.609, 5.72, 3.086], [9.473, 8.923, 0.976], [3.06, 10.705, 3.955], [5.415, 10.431, 1.93], [0.852, 4.534, 6.993], [2.902, 8.41, 2.033], [1.034, 1.075, 9.911], [1.148, 7.307, 11.168], [3.617, 0.48, 9.076], [2.989, 1.69, 0.156], [8.869, 1.672, 8.676], [9.886, 1.155, 5.684], [3.064, 2.219, 2.765], [8.503, 10.536, 10.336], [0.339, 1.698, 7.516], [5.72, 9.686, 8.788], [9.566, 6.243, 6.323], [6.047, 1.062, 7.456], [9.586, 5.262, 1.469], [2.305, 3.954, 9.47], [7.92, 10.613, 7.642], [9.979, 1.588, 10.919], [6.277, 5.887, 10.549], [2.7, 6.504, 8.683], [5.222, 3.891, 4.095], [6.924, 8.401, 6.377], [1.975, 9.489, 9.301], [2.123, 3.571, 5.056], [6.484, 4.712, 1.837], [1.205, 1.111, 5.264], [3.92, 2.923, 7.435], [7.81, 9.796, 2.892], [4.395, 11.025, 6.277], [10.686, 8.785, 9.903], [7.096, 2.846, 5.975], [8.625, 5.583, 8.601], [7.919, 8.107, 9.139], [9.418, 8.408, 7.204], [3.085, 5.521, 3.069], [1.496, 3.893, 1.015], [11.005, 3.527, 3.774], [3.564, 10.69, 0.51], [0.392, 8.384, 2.527], [5.176, 7.208, 1.877], [6.334, 1.135, 9.942], [4.434, 8.65, 6.859], [7.774, 0.541, 1.092], [6.965, 5.765, 6.234], [0.065, 6.693, 8.389], [0.685, 7.439, 5.223], [10.585, 10.734, 8.003], [9.5, 7.079, 3.811], [0.925, 10.33, 0.461]], "Zr": [[8.172, 1.249, 6.733], [1.886, 7.268, 3.437], [5.898, 7.799, 9.766], [1.7, 3.901, 3.075], [2.769, 4.651, 7.59], [0.187, 2.883, 5.721]]}}, "run_times": ["melt and quench on the learned potential PET-MAD-S 1.6 (with VASP's single points, to correct its pressure), 6 runs (97 to 104 atoms): 6,906 to 9,857 s each on 4 vCPUs (AMD EPYC).", "r²SCAN+rVV10 relaxation in VASP, 6 runs (97 to 104 atoms): 831 to 2,914 s each on 16 vCPUs (AMD EPYC, Intel Xeon).", "r²SCAN response to a field in VASP, 4 runs (100 to 104 atoms): 4,248 to 5,199 s each on 16 vCPUs (AMD EPYC).", "r²SCAN+rVV10 force constants in VASP, 4 runs (100 to 104 atoms): 575 to 1,360 s each on 16 vCPUs (AMD EPYC, Intel Xeon).", "r²SCAN+rVV10 elastic constants in VASP, 6 runs (97 to 104 atoms): 1,005 to 1,992 s each on 16 vCPUs (AMD EPYC, Intel Xeon).", "HSE06 levels in VASP, 4 runs (100 to 104 atoms): 301 to 777 s each on 16 vCPUs (AMD EPYC, Intel Xeon).", "r²SCAN optical spectrum in VASP, 4 runs (100 to 104 atoms): 943 to 1,706 s each on 16 vCPUs (AMD EPYC, Intel Xeon).", "r²SCAN response to a field in VASP (again, by damped steps, as the Born charges had missed their sum rule), 2 runs (100 to 101 atoms): 3,993 to 5,044 s each on 16 vCPUs (AMD EPYC, Intel Xeon)."]}